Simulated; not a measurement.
{"formula": "Mg4ZnSe5", "space_group": "R3m", "property": "surface energy and band edges", "of": {"face": "(1 0 -1 1)", "terminations": ["Zn, with Se at 0.17 Å beneath it as cut", "Se, with Mg at 0.18 Å, Se at 0.71 Å, Mg at 0.89 Å, Se at 1.44 Å, Mg at 1.62 Å, Se at 2.14 Å and Mg at 2.32 Å beneath it as cut"]}, "method": {"name": "r²SCAN+rVV10 on a slab", "program": "dft"}, "notes": ["The cut breaks 7.1 Mg–Se (2.55 Å) and 2.8 Zn–Se (2.51 Å) bonds per nm², for the two new faces together.", "The slab's two sides differ, so its energy and stress are their means, and any pair of numbers is in the order of the terminations.", "The slab is bare and stoichiometric. A learned potential (PET-OMat) chose its cut.", "The remaining notes are on the crystal's structure and ground state.", "The gap in r²SCAN+rVV10 is typically 20 to 30% too narrow, by our tests."], "caution": "Some of these results are doubtful; see the notes after them.", "values": {"mean_surface_energy_J_per_m2": null, "ionisation_energy_eV": null, "electron_affinity_eV": null}, "structure": {"cell": {"a": 4.146, "c": 50.966}, "sites": [["Mg", "3a", 0, 0, 0], ["Mg", "3a", 0, 0, 0.1979], ["Mg", "3a", 0, 0, 0.4011], ["Mg", "3a", 0, 0, 0.5989], ["Zn", "3a", 0, 0, 0.7994], ["Se", "3a", 0, 0, 0.1475], ["Se", "3a", 0, 0, 0.3508], ["Se", "3a", 0, 0, 0.5486], ["Se", "3a", 0, 0, 0.7514], ["Se", "3a", 0, 0, 0.9497]], "relaxed_in": "r²SCAN+rVV10", "starting_structure": "a calculated one from the Alexandria database", "slab": {"atoms": 50, "thickness_A": 17.9, "surface_cell": {"a": 4.15, "b": 17.16, "gamma": 96.9}}}, "ground_state": {"method": "r²SCAN+rVV10", "program": "dft", "energy_above_hull_meV_per_atom": 30, "magnetic_order": "none"}, "notes_on_the_results": {"notes": ["As cut, the slab has an electric field inside, from a polar cut or from charge that passes between its sides, and it wasn't relaxed. Another termination of this face needn't have one. Such a field tilts a slab's levels, and makes its energy depend on its thickness. So its figures are unreliable, and none is given as a value."], "on_the_method": {"known_error": "None applies, since it gives no value."}}, "run_times": {"this_property": ["The learned potential PET-OMat, first guess at the structure, which DFT may not use (10 atoms): 8 s on 4 vCPUs (Intel Xeon).", "The learned potential PET-OMat, screening and relaxations of candidate slabs, 4 runs (at most 128 atoms): from 65 s (1 face) to 3.7 min (14 faces) on 16 vCPUs, summing to 8.9 min.", "r²SCAN+rVV10 relaxation in a fixed cell (50 atoms, 3 k-points, cell with vacuum, 4 steps): 3.8 min on 4 vCPUs (Intel Xeon Platinum 8175M).", "r²SCAN+rVV10 single point, 3 runs: from 10 s (10 atoms, 60 k-points) to 3.4 min (50 atoms, 6 k-points, cell with vacuum) on 4 vCPUs, summing to 4.1 min.", "r²SCAN+rVV10 relaxation in a fixed cell, 3 runs (cell with vacuum, 4 steps): from 27 s (80 atoms, 3 k-points) to 71 s (80 atoms, 4 k-points) on 16 vCPUs (AMD EPYC), summing to 2.4 min.", "r²SCAN+rVV10 single point, 16 runs: from 18 s (50 atoms, 2 k-points, cell with vacuum) to 4.1 min (50 atoms, 56 k-points, cell with vacuum) on 16 vCPUs (AMD EPYC), summing to 23 min.", "r²SCAN+rVV10 single point, 2 runs (10 atoms, 70 k-points): 20 to 22 s each on 4 vCPUs (AMD EPYC).", "r²SCAN+rVV10 single point with band energies, 2 runs (80 atoms, cell with vacuum): 2.8 min (6 k-points, bands at 17 k-points) and 3.1 min (5 k-points, bands at 15 k-points) on 16 vCPUs (AMD EPYC).", "r²SCAN+rVV10 single point with band energies, 2 runs (10 atoms, bands at 1 k-point): 8 s (25 k-points) and 9 s (49 k-points) on 4 vCPUs (AMD EPYC).", "HSE06 single point (10 atoms, 49 k-points): 16 s on 16 vCPUs (AMD EPYC).", "HSE06 single point, 2 runs (50 atoms, cell with vacuum): 85 s (2 k-points) and 2.3 min (3 k-points) on 16 vCPUs (AMD EPYC).", "Together these used 12 vCPU-hours.", "These runs were for 6 cuts of its faces together."]}}